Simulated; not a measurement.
{"series": "the O vacancy in a stack of amorphous HfO₂ on monolayer MoS₂, by its depth at interface 2, monolayer MoS₂ over amorphous HfO₂", "what_changes": "its depth, and with it the local bonds and strain, and the potential of any built-in field, which in a glass is an accident of this small cell", "about": "These values are gathered from the members' own records, and the series may have further members that aren't given here. A pair of members is compared in the methods that have both. The methods disagree on it if two put it in opposite orders, each by more than any stated margin, and it's otherwise too close to tell if one is within that margin. Signs are counted likewise. A percentage is null where the mean size is within the margin. Agreement between methods doesn't show that they're right.", "quantities": [{"quantity": "the level +2/+1, in eV over the valence edge of monolayer MoS₂", "methods_and_checks": ["Plane-wave PAW DFT, with waves that fade out about a cutoff of 510 eV and end at 561, the one k-point (¼, ¼, ¼) and 0.01 eV of Gaussian smearing. The meta-GGA r²SCAN and the screened hybrid HSE06 each relaxed all the atoms, at a fixed lattice. In this stack r²SCAN has rVV10 and HSE06 has D3(BJ), and the others have no dispersion. In the model that corrects for periodic images, the sheet has its bulk crystal's permittivities over one layer's spacing, and a further 0.6 Å of vacuum, with smoothed edges, parts it from the insulator on each side. That width was fitted to the far atoms' potentials in 58 charged states of such stacks with glasses, and in five with h-BN. Each cell is a periodic stack of 200 to 350 atoms or so, and a charge's images are corrected for in a model of layered dielectrics. Each charge has the lowest form that a search found near that site with the charge kept at the defect. Where a level lies outside the stack's gap, one of its charges is only metastable, and may lie several eV over a form that gives its carrier to the bands. A layer's band edges are calculated apart, in the same functional on a k-mesh, and lined up by the potential at its inner atoms. They are the bulk material's, and lack a thin layer's confinement, though a monolayer's are those of the lone sheet. A crystal's have r²SCAN's shift from spin–orbit coupling, which nothing else has, and a glass's lie in the tails of its bands. Against 10 measured levels of dangling bonds at Si and SiC under SiO₂, HSE06 was 0.58 eV off on average (28% of the gap). That failed our check, as it did no better between like cases than predicting no change. On Si its +1/0 levels were on average 0.31 eV too low (28%), and its 0/−1 levels 0.13 eV too high (12%). On SiC those of a C adatom over a second-layer C, which may not be the measured centre, were 2.01 eV too high (62%). Against 46 measured levels of main-group defects in bulk crystals, placed in the middle of such stacks' channels, HSE06 gave a value for 43, and was 0.13 eV off on average (7% of the gap). That missed our marks, but beat predicting no change between like cases. Against 24 measured levels of transition metals placed likewise, HSE06 was 0.18 eV off on average (13% of the gap). That passed our check. Against 9 measured levels in insulators, which are less surely assigned, HSE06 gave a value for 7, and was 0.54 eV off on average (8% of the insulator's calculated gap), mostly too low. That missed our marks, but beat predicting no change between like cases. Against 36 measured valence offsets at insulators, HSE06 was 0.73 eV off on average (36% of their size), mostly too low. That missed our marks, but beat predicting no change between like cases. HSE06's isotropic hyperfine couplings were a median of 22% from 9 measured ones. That missed our marks, but beat predicting no change between like cases. No vacancy was annealed. An ionic glass can close up around an ionised one, so charge +2 may reach lower forms, which would raise its levels. In two bulk cells of amorphous IGZO, anneals gained 0.5 to 0.9 eV, though much of that may have been the glass's own ageing."], "members": [{"member": "6.1 Å into the amorphous HfO₂ from interface 2, monolayer MoS₂ over amorphous HfO₂ (at O188, which was bonded to three Hf)", "note": "In HSE06 these two charges are never the lowest together. A cell of twice the area moves HSE06's energy of charge +2 by -0.22 eV, so the values aren't converged to better than that.", "HSE06": 3.63, "HISS": 3.81, "TASK": 3.72, "r²SCAN": 3.27}, {"member": "5.0 Å into the amorphous HfO₂ from interface 2, monolayer MoS₂ over amorphous HfO₂ (at O164, which was bonded to three Hf)", "note": "In HSE06 these two charges are never the lowest together. In HSE06's charge +2 every held start rebonded, so that the defect left the site at which it was made, or spread into the glass. A level to a charge that stayed includes that rearrangement, which needn't be undone when the carrier returns. A cell of twice the area moves HSE06's energy of charge +2 by -0.15 eV, so the values aren't converged to better than that.", "HSE06": 5.64, "HISS": 5.95, "TASK": 5.81}, {"member": "4.3 Å into the amorphous HfO₂ from interface 2, monolayer MoS₂ over amorphous HfO₂ (at O184, which was bonded to four Hf)", "note": "In charge +2 the atoms ended in different forms in HSE06 and r²SCAN, so part of their difference is one of structure. In HSE06's charge +2 the stack has rebonded well beyond the defect, and an atom over 5 Å away has moved by over 1 Å. Its energy and levels include that rearrangement. In HSE06's charge +2 the atoms that have moved or rebonded reach nearly or right across the cell, so that form may need its own periodic images. ", "HSE06": 3.43, "HISS": 3.67, "TASK": 3.81, "r²SCAN": 3.16}, {"member": "3.0 Å into the amorphous HfO₂ from interface 2, monolayer MoS₂ over amorphous HfO₂ (at O135, which was bonded to four Hf)", "note": "In r²SCAN the search found a lower electronic state for charge 0, whose energy is given without a relaxation of its own. In r²SCAN charge +2 lies 0.65 eV lower, by its relaxation alone, once the defect has moved to a site nearby, which isn't counted here.", "HSE06": 2.68, "HISS": 2.84, "TASK": 2.68, "r²SCAN": 2.24}], "agreement": {"margin": 0.05, "HISS against HSE06": {"on_each_member's_sign": {"agree": 4, "disagree": 0}, "on_each_pair's_order": {"agree": 6, "disagree": 0}, "mean_difference": 0.223, "mean_absolute_difference_as_percent_of_the_mean_size": 5.8, "mean_absolute_difference_in_changes_between_members_as_percent_of_their_mean_size": 5.6}, "TASK against HSE06": {"on_each_member's_sign": {"agree": 4, "disagree": 0}, "on_each_pair's_order": {"agree": 5, "disagree": 1}, "mean_difference": 0.16, "mean_absolute_difference_as_percent_of_the_mean_size": 4.2, "mean_absolute_difference_in_changes_between_members_as_percent_of_their_mean_size": 13.4}, "r²SCAN against HSE06": {"on_each_member's_sign": {"agree": 3, "disagree": 0}, "on_each_pair's_order": {"agree": 3, "disagree": 0}, "mean_difference": -0.357, "mean_absolute_difference_as_percent_of_the_mean_size": 11.0, "mean_absolute_difference_in_changes_between_members_as_percent_of_their_mean_size": 17.9}}}, {"quantity": "the level +2/0, in eV over the valence edge of monolayer MoS₂", "methods_and_checks": ["Plane-wave PAW DFT, with waves that fade out about a cutoff of 510 eV and end at 561, the one k-point (¼, ¼, ¼) and 0.01 eV of Gaussian smearing. The meta-GGA r²SCAN and the screened hybrid HSE06 each relaxed all the atoms, at a fixed lattice. In this stack r²SCAN has rVV10 and HSE06 has D3(BJ), and the others have no dispersion. In the model that corrects for periodic images, the sheet has its bulk crystal's permittivities over one layer's spacing, and a further 0.6 Å of vacuum, with smoothed edges, parts it from the insulator on each side. That width was fitted to the far atoms' potentials in 58 charged states of such stacks with glasses, and in five with h-BN. Each cell is a periodic stack of 200 to 350 atoms or so, and a charge's images are corrected for in a model of layered dielectrics. Each charge has the lowest form that a search found near that site with the charge kept at the defect. Where a level lies outside the stack's gap, one of its charges is only metastable, and may lie several eV over a form that gives its carrier to the bands. A layer's band edges are calculated apart, in the same functional on a k-mesh, and lined up by the potential at its inner atoms. They are the bulk material's, and lack a thin layer's confinement, though a monolayer's are those of the lone sheet. A crystal's have r²SCAN's shift from spin–orbit coupling, which nothing else has, and a glass's lie in the tails of its bands. Against 10 measured levels of dangling bonds at Si and SiC under SiO₂, HSE06 was 0.58 eV off on average (28% of the gap). That failed our check, as it did no better between like cases than predicting no change. On Si its +1/0 levels were on average 0.31 eV too low (28%), and its 0/−1 levels 0.13 eV too high (12%). On SiC those of a C adatom over a second-layer C, which may not be the measured centre, were 2.01 eV too high (62%). Against 46 measured levels of main-group defects in bulk crystals, placed in the middle of such stacks' channels, HSE06 gave a value for 43, and was 0.13 eV off on average (7% of the gap). That missed our marks, but beat predicting no change between like cases. Against 24 measured levels of transition metals placed likewise, HSE06 was 0.18 eV off on average (13% of the gap). That passed our check. Against 9 measured levels in insulators, which are less surely assigned, HSE06 gave a value for 7, and was 0.54 eV off on average (8% of the insulator's calculated gap), mostly too low. That missed our marks, but beat predicting no change between like cases. Against 36 measured valence offsets at insulators, HSE06 was 0.73 eV off on average (36% of their size), mostly too low. That missed our marks, but beat predicting no change between like cases. HSE06's isotropic hyperfine couplings were a median of 22% from 9 measured ones. That missed our marks, but beat predicting no change between like cases. No vacancy was annealed. An ionic glass can close up around an ionised one, so charge +2 may reach lower forms, which would raise its levels. In two bulk cells of amorphous IGZO, anneals gained 0.5 to 0.9 eV, though much of that may have been the glass's own ageing."], "members": [{"member": "6.1 Å into the amorphous HfO₂ from interface 2, monolayer MoS₂ over amorphous HfO₂ (at O188, which was bonded to three Hf)", "note": "A cell of twice the area moves HSE06's energy of charge +2 by -0.22 eV, so the values aren't converged to better than that.", "HSE06": 3.35, "HISS": 3.57, "TASK": 3.37}, {"member": "5.0 Å into the amorphous HfO₂ from interface 2, monolayer MoS₂ over amorphous HfO₂ (at O164, which was bonded to three Hf)", "note": "In HSE06's charge +2 every held start rebonded, so that the defect left the site at which it was made, or spread into the glass. A level to a charge that stayed includes that rearrangement, which needn't be undone when the carrier returns. A cell of twice the area moves HSE06's energy of charge +2 by -0.15 eV, so the values aren't converged to better than that.", "HSE06": 4.22, "HISS": 4.46, "TASK": 4.27}], "agreement": {"margin": 0.05, "HISS against HSE06": {"on_each_member's_sign": {"agree": 2, "disagree": 0}, "on_each_pair's_order": {"agree": 1, "disagree": 0}, "mean_difference": 0.23, "mean_absolute_difference_as_percent_of_the_mean_size": 6.1, "mean_absolute_difference_in_changes_between_members_as_percent_of_their_mean_size": 2.3}, "TASK against HSE06": {"on_each_member's_sign": {"agree": 2, "disagree": 0}, "on_each_pair's_order": {"agree": 1, "disagree": 0}, "mean_difference": 0.035, "mean_absolute_difference_as_percent_of_the_mean_size": 0.9, "mean_absolute_difference_in_changes_between_members_as_percent_of_their_mean_size": 3.4}}}, {"quantity": "the level +1/0, in eV over the valence edge of monolayer MoS₂", "methods_and_checks": ["Plane-wave PAW DFT, with waves that fade out about a cutoff of 510 eV and end at 561, the one k-point (¼, ¼, ¼) and 0.01 eV of Gaussian smearing. The meta-GGA r²SCAN and the screened hybrid HSE06 each relaxed all the atoms, at a fixed lattice. In this stack r²SCAN has rVV10 and HSE06 has D3(BJ), and the others have no dispersion. In the model that corrects for periodic images, the sheet has its bulk crystal's permittivities over one layer's spacing, and a further 0.6 Å of vacuum, with smoothed edges, parts it from the insulator on each side. That width was fitted to the far atoms' potentials in 58 charged states of such stacks with glasses, and in five with h-BN. Each cell is a periodic stack of 200 to 350 atoms or so, and a charge's images are corrected for in a model of layered dielectrics. Each charge has the lowest form that a search found near that site with the charge kept at the defect. Where a level lies outside the stack's gap, one of its charges is only metastable, and may lie several eV over a form that gives its carrier to the bands. A layer's band edges are calculated apart, in the same functional on a k-mesh, and lined up by the potential at its inner atoms. They are the bulk material's, and lack a thin layer's confinement, though a monolayer's are those of the lone sheet. A crystal's have r²SCAN's shift from spin–orbit coupling, which nothing else has, and a glass's lie in the tails of its bands. Against 10 measured levels of dangling bonds at Si and SiC under SiO₂, HSE06 was 0.58 eV off on average (28% of the gap). That failed our check, as it did no better between like cases than predicting no change. On Si its +1/0 levels were on average 0.31 eV too low (28%), and its 0/−1 levels 0.13 eV too high (12%). On SiC those of a C adatom over a second-layer C, which may not be the measured centre, were 2.01 eV too high (62%). Against 46 measured levels of main-group defects in bulk crystals, placed in the middle of such stacks' channels, HSE06 gave a value for 43, and was 0.13 eV off on average (7% of the gap). That missed our marks, but beat predicting no change between like cases. Against 24 measured levels of transition metals placed likewise, HSE06 was 0.18 eV off on average (13% of the gap). That passed our check. Against 9 measured levels in insulators, which are less surely assigned, HSE06 gave a value for 7, and was 0.54 eV off on average (8% of the insulator's calculated gap), mostly too low. That missed our marks, but beat predicting no change between like cases. Against 36 measured valence offsets at insulators, HSE06 was 0.73 eV off on average (36% of their size), mostly too low. That missed our marks, but beat predicting no change between like cases. HSE06's isotropic hyperfine couplings were a median of 22% from 9 measured ones. That missed our marks, but beat predicting no change between like cases. No vacancy was annealed. An ionic glass can close up around an ionised one, so charge +2 may reach lower forms, which would raise its levels. In two bulk cells of amorphous IGZO, anneals gained 0.5 to 0.9 eV, though much of that may have been the glass's own ageing."], "members": [{"member": "6.1 Å into the amorphous HfO₂ from interface 2, monolayer MoS₂ over amorphous HfO₂ (at O188, which was bonded to three Hf)", "note": "In HSE06 these two charges are never the lowest together. A cell of twice the area moves HSE06's energy of charge +2 by -0.22 eV, so the values aren't converged to better than that.", "HSE06": 3.07, "HISS": 3.32, "TASK": 3.02}, {"member": "5.0 Å into the amorphous HfO₂ from interface 2, monolayer MoS₂ over amorphous HfO₂ (at O164, which was bonded to three Hf)", "note": "In HSE06 these two charges are never the lowest together. In HSE06's charge +2 every held start rebonded, so that the defect left the site at which it was made, or spread into the glass. A level to a charge that stayed includes that rearrangement, which needn't be undone when the carrier returns. A cell of twice the area moves HSE06's energy of charge +2 by -0.15 eV, so the values aren't converged to better than that.", "HSE06": 2.79, "HISS": 2.97, "TASK": 2.73}, {"member": "3.0 Å into the amorphous HfO₂ from interface 2, monolayer MoS₂ over amorphous HfO₂ (at O135, which was bonded to four Hf)", "note": "In r²SCAN the search found a lower electronic state for charge 0, whose energy is given without a relaxation of its own. In r²SCAN charge +2 lies 0.65 eV lower, by its relaxation alone, once the defect has moved to a site nearby, which isn't counted here.", "HSE06": 2.8, "HISS": 3.02, "TASK": 2.77, "r²SCAN": 2.32}], "agreement": {"margin": 0.05, "HISS against HSE06": {"on_each_member's_sign": {"agree": 3, "disagree": 0}, "on_each_pair's_order": {"agree": 2, "disagree": 0, "too_close_to_tell": 1}, "mean_difference": 0.217, "mean_absolute_difference_as_percent_of_the_mean_size": 7.5, "mean_absolute_difference_in_changes_between_members_as_percent_of_their_mean_size": 25.0}, "TASK against HSE06": {"on_each_member's_sign": {"agree": 3, "disagree": 0}, "on_each_pair's_order": {"agree": 2, "disagree": 0, "too_close_to_tell": 1}, "mean_difference": -0.0467, "mean_absolute_difference_as_percent_of_the_mean_size": 1.6, "mean_absolute_difference_in_changes_between_members_as_percent_of_their_mean_size": 10.7}}}, {"quantity": "the formation energy of charge +2, in eV, with atoms exchanged with their elements and the Fermi level at the valence edge of monolayer MoS₂", "methods_and_checks": ["Plane-wave PAW DFT, with waves that fade out about a cutoff of 510 eV and end at 561, the one k-point (¼, ¼, ¼) and 0.01 eV of Gaussian smearing. The meta-GGA r²SCAN and the screened hybrid HSE06 each relaxed all the atoms, at a fixed lattice. In this stack r²SCAN has rVV10 and HSE06 has D3(BJ), and the others have no dispersion. In the model that corrects for periodic images, the sheet has its bulk crystal's permittivities over one layer's spacing, and a further 0.6 Å of vacuum, with smoothed edges, parts it from the insulator on each side. That width was fitted to the far atoms' potentials in 58 charged states of such stacks with glasses, and in five with h-BN. Each cell is a periodic stack of 200 to 350 atoms or so, and a charge's images are corrected for in a model of layered dielectrics. Each charge has the lowest form that a search found near that site with the charge kept at the defect. Where a level lies outside the stack's gap, one of its charges is only metastable, and may lie several eV over a form that gives its carrier to the bands. A layer's band edges are calculated apart, in the same functional on a k-mesh, and lined up by the potential at its inner atoms. They are the bulk material's, and lack a thin layer's confinement, though a monolayer's are those of the lone sheet. A crystal's have r²SCAN's shift from spin–orbit coupling, which nothing else has, and a glass's lie in the tails of its bands. Against 10 measured levels of dangling bonds at Si and SiC under SiO₂, HSE06 was 0.58 eV off on average (28% of the gap). That failed our check, as it did no better between like cases than predicting no change. On Si its +1/0 levels were on average 0.31 eV too low (28%), and its 0/−1 levels 0.13 eV too high (12%). On SiC those of a C adatom over a second-layer C, which may not be the measured centre, were 2.01 eV too high (62%). Against 46 measured levels of main-group defects in bulk crystals, placed in the middle of such stacks' channels, HSE06 gave a value for 43, and was 0.13 eV off on average (7% of the gap). That missed our marks, but beat predicting no change between like cases. Against 24 measured levels of transition metals placed likewise, HSE06 was 0.18 eV off on average (13% of the gap). That passed our check. Against 9 measured levels in insulators, which are less surely assigned, HSE06 gave a value for 7, and was 0.54 eV off on average (8% of the insulator's calculated gap), mostly too low. That missed our marks, but beat predicting no change between like cases. Against 36 measured valence offsets at insulators, HSE06 was 0.73 eV off on average (36% of their size), mostly too low. That missed our marks, but beat predicting no change between like cases. HSE06's isotropic hyperfine couplings were a median of 22% from 9 measured ones. That missed our marks, but beat predicting no change between like cases. No vacancy was annealed. An ionic glass can close up around an ionised one, so charge +2 may reach lower forms, which would raise its levels. In two bulk cells of amorphous IGZO, anneals gained 0.5 to 0.9 eV, though much of that may have been the glass's own ageing."], "members": [{"member": "6.1 Å into the amorphous HfO₂ from interface 2, monolayer MoS₂ over amorphous HfO₂ (at O188, which was bonded to three Hf)", "note": "A cell of twice the area moves HSE06's energy of charge +2 by -0.22 eV, so the values aren't converged to better than that.", "HSE06": -0.28, "HISS": -0.55, "r²SCAN": 0.58}, {"member": "5.0 Å into the amorphous HfO₂ from interface 2, monolayer MoS₂ over amorphous HfO₂ (at O164, which was bonded to three Hf)", "note": "In HSE06's charge +2 every held start rebonded, so that the defect left the site at which it was made, or spread into the glass. A level to a charge that stayed includes that rearrangement, which needn't be undone when the carrier returns. A cell of twice the area moves HSE06's energy of charge +2 by -0.15 eV, so the values aren't converged to better than that.", "HSE06": -1.59, "HISS": -1.9, "r²SCAN": -0.5}, {"member": "4.3 Å into the amorphous HfO₂ from interface 2, monolayer MoS₂ over amorphous HfO₂ (at O184, which was bonded to four Hf)", "note": "In charge +2 the atoms ended in different forms in HSE06 and r²SCAN, so part of their difference is one of structure. In HSE06's charge +2 the stack has rebonded well beyond the defect, and an atom over 5 Å away has moved by over 1 Å. Its energy and levels include that rearrangement. In HSE06's charge +2 the atoms that have moved or rebonded reach nearly or right across the cell, so that form may need its own periodic images. ", "HSE06": -0.66, "HISS": -0.91, "r²SCAN": 0.17}, {"member": "3.0 Å into the amorphous HfO₂ from interface 2, monolayer MoS₂ over amorphous HfO₂ (at O135, which was bonded to four Hf)", "note": "In r²SCAN the search found a lower electronic state for charge 0, whose energy is given without a relaxation of its own. In r²SCAN charge +2 lies 0.65 eV lower, by its relaxation alone, once the defect has moved to a site nearby, which isn't counted here.", "HSE06": 1.03, "HISS": 0.86, "r²SCAN": 2.01}, {"member": "2.2 Å into the amorphous HfO₂ from interface 2, monolayer MoS₂ over amorphous HfO₂ (at O146, which was bonded to three Hf)", "HSE06": -0.78, "HISS": -1.02, "r²SCAN": 0.19}, {"member": "1.6 Å into the amorphous HfO₂ from interface 2, monolayer MoS₂ over amorphous HfO₂ (at O149, which was bonded to three Hf)", "note": "In HSE06's charge +2 every held start rebonded, so that the defect left the site at which it was made, or spread into the glass. A cell of twice the area moves HSE06's energy of charge +2 by -0.22 eV, so the values aren't converged to better than that.", "HSE06": -1.31, "HISS": -1.61, "r²SCAN": -0.28}], "agreement": {"margin": 0.05, "all methods": {"on_each_member's_sign": {"agree": 3, "disagree": 3}, "on_each_pair's_order": {"agree": 14, "disagree": 0, "too_close_to_tell": 1}}, "HISS against HSE06": {"on_each_member's_sign": {"agree": 6, "disagree": 0}, "on_each_pair's_order": {"agree": 15, "disagree": 0}, "mean_difference": -0.257, "mean_absolute_difference_as_percent_of_the_mean_size": 27.3, "mean_absolute_difference_in_changes_between_members_as_percent_of_their_mean_size": 5.5}, "r²SCAN against HSE06": {"on_each_member's_sign": {"agree": 3, "disagree": 3}, "on_each_pair's_order": {"agree": 14, "disagree": 0, "too_close_to_tell": 1}, "mean_difference": 0.96, "mean_absolute_difference_as_percent_of_the_mean_size": 101.9, "mean_absolute_difference_in_changes_between_members_as_percent_of_their_mean_size": 11.2}}}, {"quantity": "the formation energy of charge +1, in eV, with atoms exchanged with their elements and the Fermi level at the valence edge of monolayer MoS₂", "methods_and_checks": ["Plane-wave PAW DFT, with waves that fade out about a cutoff of 510 eV and end at 561, the one k-point (¼, ¼, ¼) and 0.01 eV of Gaussian smearing. The meta-GGA r²SCAN and the screened hybrid HSE06 each relaxed all the atoms, at a fixed lattice. In this stack r²SCAN has rVV10 and HSE06 has D3(BJ), and the others have no dispersion. In the model that corrects for periodic images, the sheet has its bulk crystal's permittivities over one layer's spacing, and a further 0.6 Å of vacuum, with smoothed edges, parts it from the insulator on each side. That width was fitted to the far atoms' potentials in 58 charged states of such stacks with glasses, and in five with h-BN. Each cell is a periodic stack of 200 to 350 atoms or so, and a charge's images are corrected for in a model of layered dielectrics. Each charge has the lowest form that a search found near that site with the charge kept at the defect. Where a level lies outside the stack's gap, one of its charges is only metastable, and may lie several eV over a form that gives its carrier to the bands. A layer's band edges are calculated apart, in the same functional on a k-mesh, and lined up by the potential at its inner atoms. They are the bulk material's, and lack a thin layer's confinement, though a monolayer's are those of the lone sheet. A crystal's have r²SCAN's shift from spin–orbit coupling, which nothing else has, and a glass's lie in the tails of its bands. Against 10 measured levels of dangling bonds at Si and SiC under SiO₂, HSE06 was 0.58 eV off on average (28% of the gap). That failed our check, as it did no better between like cases than predicting no change. On Si its +1/0 levels were on average 0.31 eV too low (28%), and its 0/−1 levels 0.13 eV too high (12%). On SiC those of a C adatom over a second-layer C, which may not be the measured centre, were 2.01 eV too high (62%). Against 46 measured levels of main-group defects in bulk crystals, placed in the middle of such stacks' channels, HSE06 gave a value for 43, and was 0.13 eV off on average (7% of the gap). That missed our marks, but beat predicting no change between like cases. Against 24 measured levels of transition metals placed likewise, HSE06 was 0.18 eV off on average (13% of the gap). That passed our check. Against 9 measured levels in insulators, which are less surely assigned, HSE06 gave a value for 7, and was 0.54 eV off on average (8% of the insulator's calculated gap), mostly too low. That missed our marks, but beat predicting no change between like cases. Against 36 measured valence offsets at insulators, HSE06 was 0.73 eV off on average (36% of their size), mostly too low. That missed our marks, but beat predicting no change between like cases. HSE06's isotropic hyperfine couplings were a median of 22% from 9 measured ones. That missed our marks, but beat predicting no change between like cases. No vacancy was annealed. An ionic glass can close up around an ionised one, so charge +2 may reach lower forms, which would raise its levels. In two bulk cells of amorphous IGZO, anneals gained 0.5 to 0.9 eV, though much of that may have been the glass's own ageing."], "members": [{"member": "6.1 Å into the amorphous HfO₂ from interface 2, monolayer MoS₂ over amorphous HfO₂ (at O188, which was bonded to three Hf)", "note": "A cell of twice the area moves HSE06's energy of charge +2 by -0.22 eV, so the values aren't converged to better than that.", "HSE06": 3.35, "HISS": 3.26, "r²SCAN": 3.86}, {"member": "5.0 Å into the amorphous HfO₂ from interface 2, monolayer MoS₂ over amorphous HfO₂ (at O164, which was bonded to three Hf)", "note": "In HSE06's charge +2 every held start rebonded, so that the defect left the site at which it was made, or spread into the glass. A level to a charge that stayed includes that rearrangement, which needn't be undone when the carrier returns. A cell of twice the area moves HSE06's energy of charge +2 by -0.15 eV, so the values aren't converged to better than that.", "HSE06": 4.05, "HISS": 4.05}, {"member": "4.3 Å into the amorphous HfO₂ from interface 2, monolayer MoS₂ over amorphous HfO₂ (at O184, which was bonded to four Hf)", "note": "In charge +2 the atoms ended in different forms in HSE06 and r²SCAN, so part of their difference is one of structure. In HSE06's charge +2 the stack has rebonded well beyond the defect, and an atom over 5 Å away has moved by over 1 Å. Its energy and levels include that rearrangement. In HSE06's charge +2 the atoms that have moved or rebonded reach nearly or right across the cell, so that form may need its own periodic images. ", "HSE06": 2.77, "HISS": 2.75, "r²SCAN": 3.33}, {"member": "3.0 Å into the amorphous HfO₂ from interface 2, monolayer MoS₂ over amorphous HfO₂ (at O135, which was bonded to four Hf)", "note": "In r²SCAN the search found a lower electronic state for charge 0, whose energy is given without a relaxation of its own. In r²SCAN charge +2 lies 0.65 eV lower, by its relaxation alone, once the defect has moved to a site nearby, which isn't counted here.", "HSE06": 3.71, "HISS": 3.7, "r²SCAN": 4.25}], "agreement": {"margin": 0.05, "all methods": {"on_each_member's_sign": {"agree": 4, "disagree": 0}, "on_each_pair's_order": {"agree": 6, "disagree": 0}}, "HISS against HSE06": {"on_each_member's_sign": {"agree": 4, "disagree": 0}, "on_each_pair's_order": {"agree": 6, "disagree": 0}, "mean_difference": -0.03, "mean_absolute_difference_as_percent_of_the_mean_size": 0.9, "mean_absolute_difference_in_changes_between_members_as_percent_of_their_mean_size": 6.7}, "r²SCAN against HSE06": {"on_each_member's_sign": {"agree": 3, "disagree": 0}, "on_each_pair's_order": {"agree": 3, "disagree": 0}, "mean_difference": 0.537, "mean_absolute_difference_as_percent_of_the_mean_size": 16.4, "mean_absolute_difference_in_changes_between_members_as_percent_of_their_mean_size": 5.3}}}, {"quantity": "the formation energy of charge 0, in eV, with atoms exchanged with their elements", "methods_and_checks": ["Plane-wave PAW DFT, with waves that fade out about a cutoff of 510 eV and end at 561, the one k-point (¼, ¼, ¼) and 0.01 eV of Gaussian smearing. The meta-GGA r²SCAN and the screened hybrid HSE06 each relaxed all the atoms, at a fixed lattice. In this stack r²SCAN has rVV10 and HSE06 has D3(BJ), and the others have no dispersion. In the model that corrects for periodic images, the sheet has its bulk crystal's permittivities over one layer's spacing, and a further 0.6 Å of vacuum, with smoothed edges, parts it from the insulator on each side. That width was fitted to the far atoms' potentials in 58 charged states of such stacks with glasses, and in five with h-BN. Each cell is a periodic stack of 200 to 350 atoms or so, and a charge's images are corrected for in a model of layered dielectrics. Each charge has the lowest form that a search found near that site with the charge kept at the defect. Where a level lies outside the stack's gap, one of its charges is only metastable, and may lie several eV over a form that gives its carrier to the bands. A layer's band edges are calculated apart, in the same functional on a k-mesh, and lined up by the potential at its inner atoms. They are the bulk material's, and lack a thin layer's confinement, though a monolayer's are those of the lone sheet. A crystal's have r²SCAN's shift from spin–orbit coupling, which nothing else has, and a glass's lie in the tails of its bands. Against 10 measured levels of dangling bonds at Si and SiC under SiO₂, HSE06 was 0.58 eV off on average (28% of the gap). That failed our check, as it did no better between like cases than predicting no change. On Si its +1/0 levels were on average 0.31 eV too low (28%), and its 0/−1 levels 0.13 eV too high (12%). On SiC those of a C adatom over a second-layer C, which may not be the measured centre, were 2.01 eV too high (62%). Against 46 measured levels of main-group defects in bulk crystals, placed in the middle of such stacks' channels, HSE06 gave a value for 43, and was 0.13 eV off on average (7% of the gap). That missed our marks, but beat predicting no change between like cases. Against 24 measured levels of transition metals placed likewise, HSE06 was 0.18 eV off on average (13% of the gap). That passed our check. Against 9 measured levels in insulators, which are less surely assigned, HSE06 gave a value for 7, and was 0.54 eV off on average (8% of the insulator's calculated gap), mostly too low. That missed our marks, but beat predicting no change between like cases. Against 36 measured valence offsets at insulators, HSE06 was 0.73 eV off on average (36% of their size), mostly too low. That missed our marks, but beat predicting no change between like cases. HSE06's isotropic hyperfine couplings were a median of 22% from 9 measured ones. That missed our marks, but beat predicting no change between like cases. No vacancy was annealed. An ionic glass can close up around an ionised one, so charge +2 may reach lower forms, which would raise its levels. In two bulk cells of amorphous IGZO, anneals gained 0.5 to 0.9 eV, though much of that may have been the glass's own ageing."], "members": [{"member": "6.1 Å into the amorphous HfO₂ from interface 2, monolayer MoS₂ over amorphous HfO₂ (at O188, which was bonded to three Hf)", "note": "A cell of twice the area moves HSE06's energy of charge +2 by -0.22 eV, so the values aren't converged to better than that.", "HSE06": 6.42, "HISS": 6.58}, {"member": "5.0 Å into the amorphous HfO₂ from interface 2, monolayer MoS₂ over amorphous HfO₂ (at O164, which was bonded to three Hf)", "note": "In HSE06's charge +2 every held start rebonded, so that the defect left the site at which it was made, or spread into the glass. A level to a charge that stayed includes that rearrangement, which needn't be undone when the carrier returns. A cell of twice the area moves HSE06's energy of charge +2 by -0.15 eV, so the values aren't converged to better than that.", "HSE06": 6.84, "HISS": 7.02}, {"member": "3.0 Å into the amorphous HfO₂ from interface 2, monolayer MoS₂ over amorphous HfO₂ (at O135, which was bonded to four Hf)", "note": "In r²SCAN the search found a lower electronic state for charge 0, whose energy is given without a relaxation of its own. In r²SCAN charge +2 lies 0.65 eV lower, by its relaxation alone, once the defect has moved to a site nearby, which isn't counted here.", "HSE06": 6.51, "HISS": 6.71, "r²SCAN": 6.57}], "agreement": {"margin": 0.05, "all methods": {"on_each_member's_sign": {"agree": 3, "disagree": 0}, "on_each_pair's_order": {"agree": 3, "disagree": 0}}, "HISS against HSE06": {"on_each_member's_sign": {"agree": 3, "disagree": 0}, "on_each_pair's_order": {"agree": 3, "disagree": 0}, "mean_difference": 0.18, "mean_absolute_difference_as_percent_of_the_mean_size": 2.7, "mean_absolute_difference_in_changes_between_members_as_percent_of_their_mean_size": 9.5}}}]}